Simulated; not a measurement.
{"formula": "MnRh4ZnGa2", "space_group": "P4/mmm", "property": "Bader charges", "method": {"name": "r²SCAN, with Bader's analysis of the density", "program": "our DFT code", "known_error": "In our tests on over 100 crystals, our DFT code's and VASP's mean charges of an element differed by 0.01 e in the median, and by about 0.3 e at most, in perchlorates, where our DFT code's match a calculation with all the electrons."}, "notes": ["A Bader charge is not an oxidation state: in a salt it's usually smaller, and in an alloy it also counts how the atoms share the space.", "Our own script averages the atoms' charges, and gives any maximum of the density on a bond between two like atoms of a non-metal or metalloid to those atoms.", "Electrons between the atoms, as in an electride, count as an atom's unless the density has a maximum there.", "The remaining notes are on the crystal's structure and ground state.", "r²SCAN can give a metal moments that are too large, or that the real one lacks, and can choose the wrong order."], "values": {"mean_charges_e": {"Mn": 0.89, "Rh": -0.64, "Zn": 0.5, "Ga": 0.59}, "mean_basin_volumes_Å3": {"Mn": 9.9, "Rh": 16.4, "Zn": 10.3, "Ga": 11.1}}, "structure": {"cell": {"a": 4.241, "c": 6.003}, "sites": [["Mn", "1a", 0, 0, 0], ["Rh", "4i", 0, 0.5, 0.2521], ["Zn", "1d", 0.5, 0.5, 0.5], ["Ga", "1b", 0, 0, 0.5], ["Ga", "1c", 0.5, 0.5, 0]], "relaxed_in": "r²SCAN", "starting_structure": "a calculated one from the Open Quantum Materials Database"}, "ground_state": {"method": "r²SCAN", "program": "our DFT code", "energy_above_hull_meV_per_atom": 0, "magnetic_order": "antiferromagnetic"}, "run_times": {"this_property": ["Our DFT code, r²SCAN single point with Bader charges (16 atoms, 384 k-points, spin-polarised): 33 s on 16 vCPUs (AMD EPYC)."]}}